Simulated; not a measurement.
{"formula": "Sr2Pt4In3", "space_group": "Cmce", "property": "electric field gradients and quadrupole couplings", "method": {"name": "r²SCAN", "program": "dft", "known_error": "These runs use's own PAW data, which differ from the ground state's."}, "notes": ["The gradients are for atoms at rest. Vzz is the tensor's principal value of largest size. A coupling is the size of eQVzz/h, for the isotope's tabulated quadrupole moment Q (Stone, IAEA, INDC(NDS)-0833, 2021). A site's number counts its element's sites in the structure's order.", "Spin–orbit coupling is left out, which can move the gradients at and beside Pt and In. In our tests it moved some heavy elements' by next to nothing, and Bi's in Bi₂Se₃ by over half.", "At Sr, In1 and In2, a coarser mesh of k-points may change the gradient by up to a quarter, or by 0.04 × 10²¹ V/m² where it is small."], "caution": "Some of these results are doubtful; see the notes after them.", "structure": {"cell": {"a": 6.081, "b": 16.688, "c": 7.661}, "sites": [["Sr", "8f", 0, 0.1004, 0.4102], ["Pt", "8e", 0.25, 0.4292, 0.25], ["Pt", "8f", 0, 0.1721, 0.019], ["In", "4a", 0, 0, 0], ["In", "8e", 0.25, 0.2639, 0.25]], "relaxed_in": "r²SCAN", "starting_structure": "a calculated one from the Alexandria database"}, "values": {"sites": {"Sr": {"Vzz_1e21_V_per_m2": 3.26, "asymmetry": 0.07, "isotope": "87Sr", "quadrupole_coupling_size_MHz": 24.1, "highest_NQR_line_MHz": 4.01}, "Pt1": {"Vzz_1e21_V_per_m2": 20.2, "asymmetry": 0.25, "Vzz_axis": "at 71° to its shortest bond (to In)"}, "Pt2": {"Vzz_1e21_V_per_m2": -11.5, "asymmetry": 0.54, "Vzz_axis": "at 67° to its shortest bond (to In)"}, "In1": {"Vzz_1e21_V_per_m2": 12.5, "asymmetry": 0.92, "isotope": "115In", "quadrupole_coupling_size_MHz": 233, "highest_NQR_line_MHz": 36.0}, "In2": {"Vzz_1e21_V_per_m2": 6.02, "asymmetry": 0.37, "isotope": "115In", "quadrupole_coupling_size_MHz": 112, "highest_NQR_line_MHz": 18.5}}}, "ground_state": {"method": "r²SCAN", "program": "dft", "energy_above_hull_meV_per_atom": 30, "magnetic_order": "none"}, "notes_on_the_results": {"notes": ["At Pt2, a coarser mesh of k-points changes the gradient by 5%.", "By Löwdin's projections in the DFT code, Pt1's d orbitals hold 9.12 electrons, and dxy + dx²−y² − (dxz + dyz)/2 − dz² is −0.08, with z along the axis of Vzz; Pt2's d orbitals hold 9.13 electrons, and dxy + dx²−y² − (dxz + dyz)/2 − dz² is +0.08, with z along the axis of Vzz. These counts move charge from anions to cations, so they compare only between sites with like neighbours, and to about 0.03 electron. A positive imbalance makes Vzz more positive, but uneven p orbitals, which aren't counted, often outweigh it.", "The gradient at Pt1 and Pt2 is what is left of large parts that cancel.", "We haven't compared a gradient at Pt1 and Pt2 with measurement, so the known error doesn't cover it.", "Where the asymmetry is near 1, Vzz's sign and axis say little."]}, "run_times": {"this_property": ["r²SCAN single point with electric field gradients (18 atoms, 480 k-points): 3.2 min on 4 vCPUs (Intel Xeon).", "r²SCAN single point with electric field gradients on a coarser k-mesh as a check (18 atoms, 216 k-points): 45 s on 4 vCPUs (Intel Xeon).", "r²SCAN single point (18 atoms, 216 k-points): 33 s on 16 vCPUs (Intel Xeon).", "Together these used 25 vCPU-minutes."]}}